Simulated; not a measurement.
{"step": "Al(CH3)2ClI* → Al(CH3)2I* + Cl*", "face": "γ-TiAl(110)", "about": "Part of a network of reactions for the thermal atomic layer deposition of TiAl on itself. The slab was cut from the crystal at rev-vdW-DF2's lattice (a = 2.808, c = 4.064 Å), and is 8.4 Å thick, with its lowest 57% of atoms held and Al outermost. Its indices are those of the usual four-atom cell, whose a is √2 times that one. In rev-vdW-DF2 it had the lowest surface energy, by only 1 to 3%, of 8 endings of 5 low-index faces that aren't polar, each in its smallest cell, at chemical potentials midway between those of the film's equilibria with its two neighbouring solids. In rev-vdW-DF2's tests of this slab with Cl, CO and an adatom, a finer k-mesh than the energies' moved an energy of adsorption by up to 0.02 eV (1.3%), a wider cell (where the site was the same) by 0.02 eV (1.4%), and more held layers by 0.09 eV (6.0%), where the percentages are of those energies' mean size. The film is taken to be this form of the crystal, though it may grow in another, or be amorphous. The clean slab has no moment in rev-vdW-DF2, but r²SCAN+rVV10 has a magnetic state that is 5 meV an atom lower, which isn't used.", "method": "Plane-wave PAW DFT in our DFT code. rev-vdW-DF2 made the structures and vibrations, from starts that learned potentials proposed, and r²SCAN+rVV10, optB88-vdW and RPBE are single points on those structures. optB88-vdW is close kin to rev-vdW-DF2, so their agreement shows little, and RPBE has no dispersion, so it binds large fragments too weakly. A star marks what is adsorbed. Each fragment is alone in its cell on a clean face, where a film that grows is crowded and rough. Energies are electronic, with no zero-point energy unless they say so. The slab is Al48Ti36, with its lowest 48 atoms held, in a cell of 1.37 nm² by 27.5 Å, with a dipole correction. Its k-mesh is 2×2 shifted for structures and 3×3 for energies, which are extrapolated from a Gaussian smearing of 0.2 eV. Each energy had a search for lower electronic states. rev-vdW-DF2's also tested for a magnet, and the other methods have spin only where it found one. Wavenumbers are with the slab held still, so by the reduced mass the stretch of a bond to one of its atoms is too low, by up to about half where that atom is much the lighter. Reactants and products are each at their lowest found, and apart, from runs that aren't among those timed here. Atoms count as bonded within 1.22 times the sum of their covalent radii plus 0.1 Å, and hollows of different stacking aren't told apart.", "search": "The learned potential PET-MAD began 18 scans and 40 guesses with the bonds half made, and refined the lowest, which it also tried at 24 other places. Another learned potential climbed from 32 copies of the lowest tops. DFT tried 3 of the lowest paths, and a lower one may exist. Moves between sites and conformers are taken to be faster than the step. One calculator jumped between all these structures, which is the likely cause of any warning on its trajectory's energy.", "known_errors": ["Against 15 barriers of small molecules on Ru, Rh, Ir and NiAl, derived from measurements (three are those of functionals that match molecular beams, one of them RPBE), the mean absolute error was 0.41 eV (46% of the mean size) in rev-vdW-DF2, 0.50 (55%) in r²SCAN+rVV10, 0.35 (39%) in optB88-vdW and 0.16 (18%) in RPBE. On average rev-vdW-DF2 put the 7 from the gas 0.56 eV (77%) too low, the 5 splittings on the surface 0.29 eV (31%) too low and the 3 recombinations 0.28 eV (22%) too high. In rev-vdW-DF2, 29 differences between them of over 0.2 eV (0.87 on average) were 58% off, and 86% had the right sign. So rev-vdW-DF2 missed our pass mark (0.2 eV and 25%, with differences under 50% off and 85% right in sign). RPBE met it. Trends between faces are barely tested. No measured case had a halogen, a precursor or a large ligand, or was on Mo or a silicide.", "In all 26 whole reactions that were checked against tabulated enthalpies (of metal halides, carbonyls and RuO₄), all four methods put the way from the gaseous precursor to the film too far uphill, by a mean 1.6 to 1.9 eV a molecule (47% to 57% of the mean size). Their spread doesn't show this error, and how it's shared among the steps is unknown.", "A random 162 steps were searched again on PET-MAD alone, about three times as hard and from another seed. In rev-vdW-DF2 its top was over 0.1 eV lower (about 14% of a typical barrier) in 24, and that much higher in 11. Only 10 of the lower ones were converged saddles that lead to the products, and those were at most 0.5 eV lower.", "As a test of the program alone, VASP made r²SCAN+rVV10 single points on the same structures for 1099 steps of smaller fragments without spin. Its barriers differed from our DFT code's by a mean 0.004 eV (0.6% of their mean size), and by at most 0.03."], "outcome": "The top is a saddle that was converged on DFT's forces, with a negative curvature along its mode. DFT relaxations from its two sides gave the structures before and after it. Those could stop at 0.05 eV/Å, so either may be a shelf and no true minimum.", "in_rev-vdW-DF2": {"apart": {"Al(CH3)2ClI*": "Cl to 1 Al; I to 1 Al", "Cl*": "Cl to 2 Al"}, "along_the_path": {"before": {"eV_against_the_top_on_the_structures_mesh": -0.76, "parting_Al1–Cl10_Å": 2.31, "bonded": "Cl to 1 Al; I to 1 Al"}, "top": {"eV_against_the_top_on_the_structures_mesh": 0.0, "parting_Al1–Cl10_Å": 3.26, "bonded": "Cl to 2 Al"}, "after": {"eV_against_the_top_on_the_structures_mesh": -0.98, "parting_Al1–Cl10_Å": 5.97, "bonded": "Al to 4 Al and 1 Ti; C to 1 Al; Cl to 2 Al; I to 2 Al"}}, "at_the_top": {"bonds_to_the_slab_Å": {"Cl10–Al(s)": [2.4, 2.47]}, "own_bonds_Å": {"Al1–C2": 1.95, "Al1–C6": 1.95, "Al1–I11": 2.58}, "bader_charge_e": -0.91, "bader_charges_e": {"Al1": 2.15, "C2": -0.74, "C6": -0.75, "Cl10": -0.89, "I11": -0.75}, "work_function_eV": {"clean": 4.29, "with_it": 4.21}, "largest_move_of_a_slab_atom_Å": 0.07, "wavenumbers_cm-1": "33i 6 18 28 39 48 79 86 95 114 132 133 145 201 267 546 588 644 682 705 714 1172 1180 1385 1391 1391 1399 2928 2933 2999 3002 3026 3029", "structure_Å": "Al1 0.00 0.00 3.65; C2 -1.67 0.81 4.26; H3 -2.39 0.86 3.42; H4 -2.12 0.20 5.05; H5 -1.52 1.83 4.63; C6 1.88 0.50 3.73; H7 2.02 1.54 4.06; H8 2.43 -0.18 4.41; H9 2.34 0.39 2.73; Cl10 -0.06 2.81 2.01; I11 -0.33 -2.52 3.18; Al(s) -0.08 1.31 0.05; Al(s) -0.07 4.20 0.04"}}, "notes": ["Al(CH3)2I* has no energy, as it relaxed to Al(CH3)* + CH3* + I*.", "Past the top further bonds part, to give Al(CH3)* + CH3* + Cl* + I*, so the path doesn't end at the equation's products, and any backward rate follows only from detailed balance."], "run_times": ["a search for a fragment's poses with the learned potential PET-MAD (95 atoms): 763 s on 16 vCPUs (AMD EPYC).", "a search for a step's saddles with the learned potential PET-MAD (95 atoms): 2,710 s on 16 vCPUs (AMD EPYC).", "rev-vdW-DF2 search for a saddle and its ends in our DFT code, with the learned potential PET-MAD choosing the steps, 2 runs (95 atoms): 1,328 to 1,479 s each on 16 vCPUs (AMD EPYC, Intel Xeon).", "rev-vdW-DF2 relaxation of a slab in our DFT code (84 atoms): 24 s on 16 vCPUs (AMD EPYC).", "rev-vdW-DF2 single point on a slab in our DFT code, with a search for lower electronic states, 3 runs (84 to 95 atoms): 22 to 328 s each on 16 vCPUs (AMD EPYC).", "r²SCAN+rVV10 single point on a slab in our DFT code, with a search for lower electronic states, 2 runs (84 to 95 atoms): 122 to 264 s each on 16 vCPUs (AMD EPYC, Intel Xeon).", "optB88-vdW single point on a slab in our DFT code, with a search for lower electronic states, 2 runs (84 to 95 atoms): 37 to 53 s each on 16 vCPUs (AMD EPYC).", "RPBE single point on a slab in our DFT code, with a search for lower electronic states, 2 runs (84 to 95 atoms): 27 to 75 s each on 16 vCPUs (AMD EPYC, Intel Xeon).", "searches for saddles and their ends with a learned potential, and not DFT (95 atoms): 26 s on one shared H100.", "rev-vdW-DF2 force constants of an adsorbate by finite differences in our DFT code, 2 runs (95 atoms): 537 to 561 s each on 16 vCPUs (AMD EPYC)."]}